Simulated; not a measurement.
{"formula": "LaIrGe3", "space_group": "I4mm", "property": "Seebeck coefficient against doping and temperature", "of": {"carriers": "holes"}, "method": {"name": "Boltzmann equation at a constant relaxation time, on HSE06's bands with spin–orbit coupling, as our own script fitted them to its levels and r²SCAN's", "program": "The DFT code and BoltzTraP2 26.3.1", "known_error": "In our tests on five undoped semimetals at 300 K, it had the wrong sign in two, and missed the measured coefficients by 8 to 79 μV/K, while it gave another, Fe₂VAl, a false gap of about 1 eV. In later tests with the DFT code on ScAs and WSi₂, whose bands overlap by over 1 eV, it had the right signs, and missed their small coefficients by up to 7 μV/K. Our only test on a doped crystal whose bands overlap by over 0.1 eV in r²SCAN was Cu₃SbSe₄, which is really a semiconductor, and there it missed measured coefficients by up to 370 μV/K."}, "notes": ["Each mass is that of one parabolic band with as many holes and the same conductivity or Seebeck coefficient. Those are of the holes alone, and count the undoped crystal's own among them.", "The values without an axis are for grains of all orientations side by side.", "While one sign of carrier conducts, the coefficient depends on how the relaxation time changes with energy, and not on its length. The second set of values has scattering in proportion to the density of states, which in doped crystals missed measurements by more, nearly always falling short, and sometimes had the wrong sign. Among undoped semimetals it had the measured sign in CoSi, NbP, NbAs, TaAs and ScAs, but on r²SCAN's bands not in Fe₂VAl.", "Doping only moves the Fermi level in the static crystal's bands, which is crude at 10²¹ per cm³. Phonon drag and polarons are left out, and whether the crystal can be so doped or so heated isn't calculated."], "caution": "Some of these results are doubtful; see the notes after them.", "structure": {"cell": {"a": 4.452, "c": 10.092}, "sites": [["La", "2a", 0, 0, 0], ["Ir", "2a", 0, 0, 0.3397], ["Ge", "2a", 0, 0, 0.5781], ["Ge", "4b", 0, 0.5, 0.2365]], "relaxed_in": "r²SCAN", "starting_structure": "a calculated one from the Materials Project"}, "values": {"net_doping_per_cm3": [1e+18, 1e+19, 1e+20, 1e+21], "seebeck_coefficient_microvolt_per_K": {"300 K": [1, 1, 1, 2], "600 K": [2, 2, 2, 3], "900 K": [2, 2, 2, 3]}, "seebeck_coefficient_with_scattering_by_density_of_states_microvolt_per_K": {"300 K": [1, 1, 1, 0], "600 K": [3, 3, 3, 1], "900 K": [4, 4, 4, 2]}, "seebeck_coefficient_by_axis_microvolt_per_K": {"a": {"300 K": [-1, -1, -1, 0], "600 K": [-2, -2, -2, -1], "900 K": [-4, -4, -4, -2]}, "c": {"300 K": [4, 4, 4, 5], "600 K": [8, 8, 8, 8], "900 K": [12, 12, 12, 11]}}, "conductivity_over_relaxation_time_1e18_per_ohm_m_s": {"300 K": [300, 300, 300, 310], "600 K": [300, 300, 300, 310], "900 K": [300, 300, 300, 310]}, "conductivity_over_relaxation_time_by_axis_1e18_per_ohm_m_s": {"a": {"300 K": [280, 280, 280, 280], "600 K": [280, 280, 280, 280], "900 K": [280, 280, 280, 280]}, "c": {"300 K": [340, 340, 340, 360], "600 K": [340, 340, 350, 360], "900 K": [340, 340, 350, 360]}}, "undoped_seebeck_coefficient_microvolt_per_K": {"300 K": 1, "600 K": 2, "900 K": 2}, "undoped_seebeck_coefficient_with_scattering_by_density_of_states_microvolt_per_K": {"300 K": 1, "600 K": 3, "900 K": 4}, "undoped_seebeck_coefficient_by_axis_microvolt_per_K": {"a": {"300 K": -1, "600 K": -2, "900 K": -4}, "c": {"300 K": 4, "600 K": 8, "900 K": 12}}, "undoped_conductivity_over_relaxation_time_1e18_per_ohm_m_s": {"300 K": 300, "600 K": 300, "900 K": 300}, "undoped_conductivity_over_relaxation_time_by_axis_1e18_per_ohm_m_s": {"a": {"300 K": 280, "600 K": 280, "900 K": 280}, "c": {"300 K": 340, "600 K": 340, "900 K": 340}}, "undoped_carriers_of_each_sign_per_cm3": {"300 K": 2.9e+21, "600 K": 2.9e+21, "900 K": 3e+21}, "fermi_level_below_the_valence_band_top_eV": {"300 K": [0.99, 0.99, 1.0, 1.07], "600 K": [0.99, 0.99, 1.0, 1.07], "900 K": [0.99, 0.99, 1.0, 1.07]}, "conductivity_mass_in_electron_masses": {"300 K": [0.61, 0.61, 0.61, 0.61], "600 K": [0.61, 0.61, 0.61, 0.61], "900 K": [0.62, 0.62, 0.62, 0.62]}, "seebeck_mass_in_electron_masses": {"300 K": [1.0, 1.0, 1.0, 1.0], "600 K": [0.99, 0.99, 0.99, 0.95], "900 K": [0.95, 0.95, 0.95, 0.92]}, "highest_power_factor_over_relaxation_time_1e10_W_per_m_K2_s": {"300 K": 0.084, "600 K": 0.2, "900 K": 0.27}, "doping_at_that_power_factor_per_cm3": {"300 K": 9e+20, "600 K": 1e+21, "900 K": 1e+21}, "seebeck_coefficient_at_that_power_factor_microvolt_per_K": {"300 K": 2, "600 K": 3, "900 K": 3}, "overlap_of_these_bands_eV": 2.22}, "ground_state": {"method": "r²SCAN", "program": "dft", "energy_above_hull_meV_per_atom": 0, "magnetic_order": "none"}, "notes_on_the_results": {"notes": ["The bands are r²SCAN's, corrected by a fit to HSE06's own levels at 45 k-points. Near the edges the fit misses a point that is left out of it by about 7 meV, on average.", "The bands have an overlap of 2.22 eV, against an overlap of 1.93 eV in r²SCAN with spin–orbit coupling. A narrow gap or an overlap can change much with the method, and these results with it. HSE06 places f bands only roughly, so these results would be unreliable if the narrow f bands of La lay near a band edge, which this calculation doesn't tell.", "Within 0.3 eV of their top, the valence bands have maxima at a point near k = (0, 0, 0.87) (2 valleys, in one spin–orbit branch) and at the zone-boundary point k = (0, 0, 1) (one valley, in one spin–orbit branch, 0.02 eV lower). Here k is in the reciprocal axes of the conventional cell. Valleys with a barrier of under 15 meV between them count as one. Where the coupling parts the spins, a valley that is named for a point may lie beside it.", "BoltzTraP2 interpolated the bands from 783 k-points that symmetry leaves distinct, and misses further points in and around the overlap by about 4 meV.", "If the real crystal has a gap, even HSE06 may leave it too narrow or closed, since the structure was relaxed without one, which can move the bonds that set it.", "The undoped crystal's own electrons and holes change the coefficient by 10 μV/K or more up to 10²¹ per cm³ at 300 K, up to 10²¹ at 600 K and up to 10²¹ at 900 K, and the second set's often at heavier doping and lower temperature too. Those values hang on the overlap, and on giving electrons and holes the same relaxation time.", "The undoped values hang on the overlap, and the coefficient above all on the assumption that electrons and holes have the same relaxation time.", "The highest power factor is sought among the dopings of 10¹⁷ to 10²¹ per cm³ that give the coefficient the carriers' own sign, and leave the Fermi level within 0.5 eV of the overlap. At 600 and 900 K it is still rising at one of those limits. At 300, 600 and 900 K its coefficient is under 100 μV/K in size, so the carriers' own conduction of heat would leave a poor thermoelectric."]}, "run_times": {"this_property": ["r²SCAN+SOC single point with band energies, 10 runs (5 atoms, 512 k-points): from 12 s (bands at 12 k-points) to 26 s (bands at 122 k-points) on 16 vCPUs (AMD EPYC), summing to 3.4 min.", "r²SCAN+SOC single point with band energies (5 atoms, 512 k-points, bands at 4 k-points): 37 s on 4 vCPUs (AMD EPYC).", "Gaussian-process model of a hybrid's correction to the bands, 3 runs: 1 to 2 s each on 4 vCPUs (AMD EPYC), summing to 5 s.", "HSE06+SOC single point with band energies, 2 runs (5 atoms, 75 k-points, light settings): 5.3 min (bands at 15 k-points) and 6.2 min (bands at 18 k-points) on 16 vCPUs (AMD EPYC).", "BoltzTraP2, band interpolation and Boltzmann transport (5 atoms, 20 bands, 783 irreducible k-points): 47 s on 4 vCPUs (AMD EPYC).", "BoltzTraP2, band interpolation and search for valleys (5 atoms, 20 bands, 783 irreducible k-points): 32 s on 4 vCPUs (AMD EPYC).", "Together these used 4.1 vCPU-hours."]}}